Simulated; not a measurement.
{"formula": "YFeRhSi2", "space_group": "I-4m2", "property": "magnetic moments under pressure", "method": {"name": "r²SCAN, from cells of slightly less and more volume with the shape and atoms relaxed, at 0 K", "program": "dft", "known_error": "In our tests of r²SCAN on three strongly magnetic metals, the net moment's fall with pressure was within 12% of the measured one in two of them, but three times too small in YFe₂, and in 29 crystals whose d ln m/d ln V was 1 or more, another meta-GGA found no magnetic order in half, and typically differed by a factor of two in the rest."}, "notes": ["The remaining notes are on the crystal's structure and ground state.", "r²SCAN puts the magnetic metals Cr, Fe and Co too low in energy beside many of their compounds, so one that has been made can seem unstable, most of all where that element is among its competing phases.", "r²SCAN can give a metal moments that are too large, or that the real one lacks, and can choose the wrong order."], "structure": {"cell": {"a": 4.016, "c": 9.769}, "sites": [["Y", "2a", 0, 0, 0], ["Fe", "2c", 0, 0.5, 0.25], ["Rh", "2d", 0, 0.5, 0.75], ["Si", "4e", 0, 0, 0.373]], "relaxed_in": "r²SCAN", "starting_structure": "a calculated one, made by putting other elements into a structure from the Materials Project or the Crystallography Open Database and relaxing it with the learned potential PET-OMat"}, "values": {"log_moment_slope_with_log_volume": 5.15, "hydrostatic_bulk_modulus_GPa": 133}, "ground_state": {"method": "r²SCAN", "program": "dft", "energy_above_hull_meV_per_atom": 29, "magnetic_order": "antiferromagnetic"}, "notes_on_the_results": {"notes": ["With 2% less and more volume (steps of 0.02 in ln V), and the shape and atoms relaxed, in the same magnetic order, the pressure changes by +2.78 and −2.53 GPa, which is a bulk modulus of 133 GPa. Each 1% of volume changes a by 0.28% and c by 0.44%.", "The integral of the spin density's size, which is 0.42 μB per atom, changes by −10.88% when squeezed and by +9.74% when stretched, so d ln m/d ln V is 5.15."]}, "run_times": {"this_property": ["r²SCAN relaxation in a fixed cell, 9 runs (10 atoms, 576 k-points, spin-polarised): from 26 s to 1.7 min (both of those: 3 steps) on 16 vCPUs, summing to 8.8 min."]}}